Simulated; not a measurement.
{"formula": "TiTcBe4", "space_group": "F-43m", "property": "relaxed structure and formation energy", "method": {"name": "r²SCAN", "program": "dft", "known_error": "On alloys and other crystals with few anions or none in our tests, it missed measured formation enthalpies by 0.05 eV per atom and volumes by 1.5% on average. Its competing phases and elements may have used any of our builds. Put on one zero, their energies agreed within 0.13 meV per atom in nine of ten, but about one magnetic run in fifty ended in another state."}, "notes": ["A learned potential took the relaxation's first steps, and DFT finished it. No distortion of lower symmetry was looked for, except any that an order of spins or orbitals brings, so the crystal may be unstable against one.", "The hull is built from a list of measured and predicted phases of these elements, in the same method. Most of those were relaxed by a learned potential and then loosely by DFT, which in a few left the potential's cell as it was.", "In our tests the cohesive energies of 22 transition metals missed by 0.4 eV per atom on average, and a compound carries its elements' errors in proportion.", "The density takes Tc's mass number as 98.", "The states at the Fermi level are averaged over about 0.1 eV.", "The formation energy is relative to ω-Ti (lower in r²SCAN than its usual form), hcp Tc and hcp Be.", "Our list of phases has no other structure of this formula, so none was compared.", "Technetium has no stable isotope, so this crystal is radioactive."], "caution": "Some of these results are doubtful; see the notes after them.", "values": {"formation_energy_eV_per_atom": -0.441, "energy_above_hull_meV_per_atom": 0, "cohesive_energy_eV_per_atom": 4.8, "band_gap_eV": 0.0, "states_at_fermi_level_per_eV_per_atom": 0.61, "unenhanced_sommerfeld_coefficient_mJ_per_K2_per_mol_of_atoms": 1.45, "density_g_per_cm3": 4.94, "volume_Å3_per_atom": 10.19, "magnetic_order": "ferromagnetic", "kind_of_order_is_decided_in_this_method": false, "net_moment_μB_per_formula_unit": 0.15, "dimensions_of_bonding": 3, "is_polar": false, "nearest_neighbours_Å": {"Be–Be": 2.19, "Tc–Be": 2.59, "Ti–Be": 2.6}, "neighbours": {"Ti": "12 Be at 2.60 Å and 4 Tc at 2.71 Å", "Tc": "12 Be at 2.59 Å and 4 Ti at 2.71 Å", "Be": "6 Be (3 at 2.19 and 3 at 2.24 Å), 3 Tc at 2.59 Å and 3 Ti at 2.60 Å [icosahedron]"}, "lowest_mixture_of_other_formulas": [{"formula": "TiTc3Be8", "space_group": "P3m1", "share_of_atoms": 0.667, "formation_energy_eV_per_atom": -0.455, "structure_is_from": "Alexandria"}, {"formula": "TiBe2", "space_group": "Fd-3m", "share_of_atoms": 0.333, "formation_energy_eV_per_atom": -0.251, "structure_is_from": "the Materials Project"}], "energy_above_that_mixture_meV_per_atom": -54}, "structure": {"cell": {"a": 6.254}, "sites": [["Ti", "4a", 0, 0, 0], ["Tc", "4c", 0.25, 0.25, 0.25], ["Be", "16e", 0.6236, 0.6236, 0.6236]], "relaxed_in": "r²SCAN", "before_relaxation": {"source": "a calculated one from the Open Quantum Materials Database", "space_group": "F-43m", "cell": {"a": 6.262}, "sites": [["Ti", "4a", 0, 0, 0], ["Tc", "4c", 0.25, 0.25, 0.25], ["Be", "16e", 0.6237, 0.6237, 0.6237]]}}, "notes_on_the_results": {"notes": ["The relaxed crystal is itself among the listed phases, one from OQMD.", "The magnetic order is undecided, since the lowest states are too close to rank with confidence. DFT often gives a metal weak moments that the real one lacks, so this one's may not be real."]}, "run_times": {"relaxation_and_ground_state": ["The learned potential PET-MAD, first guess at the structure, which DFT may not use (6 atoms): 14 s on 4 vCPUs (Intel Xeon).", "r²SCAN single point, 10 runs: from 5 s (6 atoms, 8×8×8 k-mesh, light settings) to 20 s (12 atoms, 256 k-points, spin-polarised, light settings) on 4 vCPUs (Intel Xeon), summing to 1.7 min.", "r²SCAN relaxation (6 atoms, 9×9×9 k-mesh, 5 steps): 8 s on 4 vCPUs (Intel Xeon).", "r²SCAN single point with band energies (6 atoms, 11×11×11 k-mesh, bands at 132 k-points, spin-polarised): 18 s on 4 vCPUs (Intel Xeon).", "Together these used 9.5 vCPU-minutes."]}}